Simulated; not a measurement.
{"material": "amorphous Zn₀.₆Si₀.₄O₁.₄ on GaN", "family": "amorphous insulators on GaN and silicon carbide", "design": {"channel": "GaN", "host": "Zn", "guest": "Si", "share": 0.4, "nitrogen": 0}, "what": "one periodic stack of amorphous Zn₀.₆Si₀.₄O₁.₄ and GaN(0001), with two interfaces", "formula": "Ga120Zn33H18N120O86Si22", "method": "Quenched from the melt with the learned potential PET-MAD, and partly relaxed in r²SCAN with the channel's inner planes held. The barriers use this stack's line-up, HSE06 edges for the channel, and dielectric-dependent PBE0 edges for the vibrating glass. The channel is two mirrored halves, whose backs are capped with hydrogen and face each other across a gap.", "check_against_measurements": {"summary": "Barriers for holes were compared with 18 photoemission values from three groups, mostly of simple oxides on GaN. A change of insulator within one group's values was 0.63 eV off, against 1.03 eV for predicting no change, but among the metal oxides alone it was hardly better than predicting no change. Barriers for electrons failed the same check (1.6 eV off, no better than no change), and oxynitrides, the interface's own dipole and the other properties are unchecked.", "properties": {"barrier for holes": {"bar": "missed, with an error in a change of 0.63 eV, where 0.5 was allowed and predicting no change gives 1.03", "least_change_taken_as_resolved": "0.65 eV"}}, "failed": {"barrier for electrons": "an error in a change of 1.63 eV, against a bar of 0.50 and 1.60 for predicting no change"}}, "known_limit": "Against 12 measured cases on GaN and SiC, ten of this method's conduction edges were within about 0.8 eV, as often high as low. MgO's was about 3 eV too low, and that of an oxide of Al and Ti 1.5 eV too high. So a change in the barrier for electrons between insulators was no better than predicting none.", "caveats": ["By our own rule, a cell is partly crystallised if its cations' strongest Bragg peak is over half a perfect crystal's. Glassy ones have 0.15 to 0.4 of it, and some lie between.", "The hybrid's gaps of these glasses can miss those of real films by about 2 eV either way. Silica's is 9.9 eV against a measured 8.9 (Afanas'ev and Stesmans, 2000), and MgO's barriers on GaN are 2.3 eV for holes and 0.1 for electrons, against a measured 1.2 and 2.8 (Supardan and colleagues, 2019)."], "against_photoemission": "This very pair wasn't compared. In the check's ZnO on GaN, the barrier for holes is 0.71 eV below one group's measured value. This design may miss by another amount.", "quench_ps": 13.8, "partly_crystallised": false, "strongest_bragg_peak_of_the_cations": 0.187, "barriers_ev": {"electrons": 1.342, "holes": 1.395}, "r2scan_gap_at_one_k_point_ev": 1.879, "largest_force_left_ev_angstrom": 0.093, "structure_from_learned_potential": {"lattice_angstrom": [[9.567, 5.524, 0.0], [-9.567, 5.524, 0.0], [0.0, 0.0, 47.871]], "sites_fractional": [["Ga", 0.0052, 0.5008, 0.5826], ["Ga", 0.1723, 0.8354, 0.5864], ["Ga", 0.0077, 0.0014, 0.5894], ["Ga", 0.1702, 0.3331, 0.5845], ["Ga", 0.3366, 0.6706, 0.585], ["Ga", 0.3428, 0.1693, 0.586], ["Ga", 0.4988, 0.4968, 0.583], ["Ga", 0.6704, 0.8327, 0.5864], ["Ga", 0.5072, 0.0024, 0.5873], ["Ga", 0.6753, 0.3332, 0.5856], ["Ga", 0.8284, 0.6603, 0.5863], ["Ga", 0.8386, 0.168, 0.5839], ["N", 0.1701, 0.6698, 0.5718], ["N", 0.3394, 0.0017, 0.5732], ["N", 0.172, 0.1653, 0.5736], ["N", 0.3329, 0.5013, 0.5716], ["N", 0.5059, 0.8366, 0.5727], ["N", 0.5088, 0.3343, 0.5721], ["N", 0.6665, 0.6648, 0.5719], ["N", 0.8404, 0.9998, 0.5741], ["N", 0.6712, 0.1669, 0.5723], ["N", 0.838, 0.5013, 0.5721], ["N", 0.9995, 0.8309, 0.5749], ["N", 0.0043, 0.3333, 0.5707], ["Ga", 0.1676, 0.6678, 0.5313], ["Ga", 0.3345, 0.0002, 0.5322], ["Ga", 0.1669, 0.1657, 0.5323], ["Ga", 0.3327, 0.5004, 0.5312], ["Ga", 0.5012, 0.8343, 0.5321], ["Ga", 0.5012, 0.333, 0.5315], ["Ga", 0.6669, 0.6668, 0.5315], ["Ga", 0.8347, 0.9994, 0.5325], ["Ga", 0.6666, 0.1664, 0.5317], ["Ga", 0.8334, 0.5003, 0.5314], ["Ga", 0.9999, 0.8332, 0.5329], ["Ga", 0.0005, 0.3331, 0.5307], ["N", 0.0, 0.5, 0.5185], ["N", 0.1667, 0.8333, 0.5185], ["N", 0.0, 0.0, 0.5185], ["N", 0.1667, 0.3333, 0.5185], ["N", 0.3333, 0.6667, 0.5185], ["N", 0.3333, 0.1667, 0.5185], ["N", 0.5, 0.5, 0.5185], ["N", 0.6667, 0.8333, 0.5185], ["N", 0.5, 0.0, 0.5185], ["N", 0.6667, 0.3333, 0.5185], ["N", 0.8333, 0.6667, 0.5185], ["N", 0.8333, 0.1667, 0.5185], ["Ga", 0.0, 0.5, 0.4776], ["Ga", 0.1667, 0.8333, 0.4776], ["Ga", 0.0, 0.0, 0.4776], ["Ga", 0.1667, 0.3333, 0.4776], ["Ga", 0.3333, 0.6667, 0.4776], ["Ga", 0.3333, 0.1667, 0.4776], ["Ga", 0.5, 0.5, 0.4776], ["Ga", 0.6667, 0.8333, 0.4776], ["Ga", 0.5, 0.0, 0.4776], ["Ga", 0.6667, 0.3333, 0.4776], ["Ga", 0.8333, 0.6667, 0.4776], ["Ga", 0.8333, 0.1667, 0.4776], ["N", 0.1667, 0.6667, 0.4642], ["N", 0.3333, 1.0, 0.4642], ["N", 0.1667, 0.1667, 0.4642], ["N", 0.3333, 0.5, 0.4642], ["N", 0.5, 0.8333, 0.4642], ["N", 0.5, 0.3333, 0.4642], ["N", 0.6667, 0.6667, 0.4642], ["N", 0.8333, 1.0, 0.4642], ["N", 0.6667, 0.1667, 0.4642], ["N", 0.8333, 0.5, 0.4642], ["N", 0.0, 0.8333, 0.4642], ["N", 1.0, 0.3333, 0.4642], ["Ga", 0.1667, 0.6667, 0.4233], ["Ga", 0.3333, 1.0, 0.4233], ["Ga", 0.1667, 0.1667, 0.4233], ["Ga", 0.3333, 0.5, 0.4233], ["Ga", 0.5, 0.8333, 0.4233], ["Ga", 0.5, 0.3333, 0.4233], ["Ga", 0.6667, 0.6667, 0.4233], ["Ga", 0.8333, 1.0, 0.4233], ["Ga", 0.6667, 0.1667, 0.4233], ["Ga", 0.8333, 0.5, 0.4233], ["Ga", 0.0, 0.8333, 0.4233], ["Ga", 1.0, 0.3333, 0.4233], ["N", 0.0, 0.5, 0.41], ["N", 0.1667, 0.8333, 0.41], ["N", 0.0, 0.0, 0.41], ["N", 0.1667, 0.3333, 0.41], ["N", 0.3333, 0.6667, 0.41], ["N", 0.3333, 0.1667, 0.41], ["N", 0.5, 0.5, 0.41], ["N", 0.6667, 0.8333, 0.41], ["N", 0.5, 0.0, 0.41], ["N", 0.6667, 0.3333, 0.41], ["N", 0.8333, 0.6667, 0.41], ["N", 0.8333, 0.1667, 0.41], ["Ga", 0.0, 0.5, 0.3691], ["Ga", 0.1667, 0.8333, 0.3691], ["Ga", 0.0, 0.0, 0.3691], ["Ga", 0.1667, 0.3333, 0.3691], ["Ga", 0.3333, 0.6667, 0.3691], ["Ga", 0.3333, 0.1667, 0.3691], ["Ga", 0.5, 0.5, 0.3691], ["Ga", 0.6667, 0.8333, 0.3691], ["Ga", 0.5, 0.0, 0.3691], ["Ga", 0.6667, 0.3333, 0.3691], ["Ga", 0.8333, 0.6667, 0.3691], ["Ga", 0.8333, 0.1667, 0.3691], ["N", 0.1667, 0.6667, 0.3557], ["N", 0.3333, 1.0, 0.3557], ["N", 0.1667, 0.1667, 0.3557], ["N", 0.3333, 0.5, 0.3557], ["N", 0.5, 0.8333, 0.3557], ["N", 0.5, 0.3333, 0.3557], ["N", 0.6667, 0.6667, 0.3557], ["N", 0.8333, 1.0, 0.3557], ["N", 0.6667, 0.1667, 0.3557], ["N", 0.8333, 0.5, 0.3557], ["N", 0.0, 0.8333, 0.3557], ["N", 1.0, 0.3333, 0.3557], ["H", 0.3333, 1.0, 0.3344], ["H", 0.1667, 0.1667, 0.3344], ["H", 0.3333, 0.5, 0.3344], ["H", 0.5, 0.8333, 0.3344], ["H", 0.6667, 0.6667, 0.3344], ["H", 0.6667, 0.1667, 0.3344], ["H", 0.8333, 0.5, 0.3344], ["H", 0.0, 0.8333, 0.3344], ["H", 1.0, 0.3333, 0.3344], ["Ga", 0.9985, 0.5059, 0.0002], ["Ga", 0.1652, 0.8391, 0.0003], ["Ga", 0.9934, 0.0021, 0.9989], ["Ga", 0.1678, 0.3376, 0.9999], ["Ga", 0.3321, 0.6729, 0.9985], ["Ga", 0.3308, 0.1721, 0.9985], ["Ga", 0.4995, 0.5029, 0.0011], ["Ga", 0.6624, 0.8313, 0.0006], ["Ga", 0.4963, 0.0013, 0.0009], ["Ga", 0.6566, 0.3269, 0.0009], ["Ga", 0.8306, 0.6609, 0.9997], ["Ga", 0.828, 0.1704, 0.9999], ["N", 0.1654, 0.6707, 0.0135], ["N", 0.332, 0.0074, 0.0133], ["N", 0.1612, 0.1676, 0.0129], ["N", 0.3331, 0.5072, 0.0132], ["N", 0.4959, 0.8333, 0.0139], ["N", 0.4954, 0.3354, 0.0141], ["N", 0.668, 0.6665, 0.0134], ["N", 0.8282, 0.0028, 0.0131], ["N", 0.6619, 0.1638, 0.0149], ["N", 0.8281, 0.4943, 0.0136], ["N", 0.9949, 0.8335, 0.0121], ["N", 0.9998, 0.3373, 0.0119], ["Ga", 0.1673, 0.6674, 0.0541], ["Ga", 0.3337, 0.0018, 0.054], ["Ga", 0.1662, 0.1666, 0.0537], ["Ga", 0.3335, 0.5017, 0.054], ["Ga", 0.4992, 0.833, 0.0542], ["Ga", 0.4991, 0.333, 0.0543], ["Ga", 0.6671, 0.6666, 0.0542], ["Ga", 0.8328, 0.0005, 0.0538], ["Ga", 0.6661, 0.1659, 0.0548], ["Ga", 0.8325, 0.499, 0.0543], ["Ga", 0.9993, 0.8335, 0.0536], ["Ga", 0.0001, 0.3337, 0.0537], ["N", 0.0, 0.5, 0.0676], ["N", 0.1667, 0.8333, 0.0676], ["N", 0.0, 0.0, 0.0676], ["N", 0.1667, 0.3333, 0.0676], ["N", 0.3333, 0.6667, 0.0676], ["N", 0.3333, 0.1667, 0.0676], ["N", 0.5, 0.5, 0.0676], ["N", 0.6667, 0.8333, 0.0676], ["N", 0.5, 0.0, 0.0676], ["N", 0.6667, 0.3333, 0.0676], ["N", 0.8333, 0.6667, 0.0676], ["N", 0.8333, 0.1667, 0.0676], ["Ga", 0.0, 0.5, 0.1085], ["Ga", 0.1667, 0.8333, 0.1085], ["Ga", 0.0, 0.0, 0.1085], ["Ga", 0.1667, 0.3333, 0.1085], ["Ga", 0.3333, 0.6667, 0.1085], ["Ga", 0.3333, 0.1667, 0.1085], ["Ga", 0.5, 0.5, 0.1085], ["Ga", 0.6667, 0.8333, 0.1085], ["Ga", 0.5, 0.0, 0.1085], ["Ga", 0.6667, 0.3333, 0.1085], ["Ga", 0.8333, 0.6667, 0.1085], ["Ga", 0.8333, 0.1667, 0.1085], ["N", 0.1667, 0.6667, 0.1219], ["N", 0.3333, 1.0, 0.1219], ["N", 0.1667, 0.1667, 0.1219], ["N", 0.3333, 0.5, 0.1219], ["N", 0.5, 0.8333, 0.1219], ["N", 0.5, 0.3333, 0.1219], ["N", 0.6667, 0.6667, 0.1219], ["N", 0.8333, 1.0, 0.1219], ["N", 0.6667, 0.1667, 0.1219], ["N", 0.8333, 0.5, 0.1219], ["N", 0.0, 0.8333, 0.1219], ["N", 1.0, 0.3333, 0.1219], ["Ga", 0.1667, 0.6667, 0.1628], ["Ga", 0.3333, 1.0, 0.1628], ["Ga", 0.1667, 0.1667, 0.1628], ["Ga", 0.3333, 0.5, 0.1628], ["Ga", 0.5, 0.8333, 0.1628], ["Ga", 0.5, 0.3333, 0.1628], ["Ga", 0.6667, 0.6667, 0.1628], ["Ga", 0.8333, 1.0, 0.1628], ["Ga", 0.6667, 0.1667, 0.1628], ["Ga", 0.8333, 0.5, 0.1628], ["Ga", 0.0, 0.8333, 0.1628], ["Ga", 1.0, 0.3333, 0.1628], ["N", 0.0, 0.5, 0.1761], ["N", 0.1667, 0.8333, 0.1761], ["N", 0.0, 0.0, 0.1761], ["N", 0.1667, 0.3333, 0.1761], ["N", 0.3333, 0.6667, 0.1761], ["N", 0.3333, 0.1667, 0.1761], ["N", 0.5, 0.5, 0.1761], ["N", 0.6667, 0.8333, 0.1761], ["N", 0.5, 0.0, 0.1761], ["N", 0.6667, 0.3333, 0.1761], ["N", 0.8333, 0.6667, 0.1761], ["N", 0.8333, 0.1667, 0.1761], ["Ga", 0.0, 0.5, 0.217], ["Ga", 0.1667, 0.8333, 0.217], ["Ga", 0.0, 0.0, 0.217], ["Ga", 0.1667, 0.3333, 0.217], ["Ga", 0.3333, 0.6667, 0.217], ["Ga", 0.3333, 0.1667, 0.217], ["Ga", 0.5, 0.5, 0.217], ["Ga", 0.6667, 0.8333, 0.217], ["Ga", 0.5, 0.0, 0.217], ["Ga", 0.6667, 0.3333, 0.217], ["Ga", 0.8333, 0.6667, 0.217], ["Ga", 0.8333, 0.1667, 0.217], ["N", 0.1667, 0.6667, 0.2304], ["N", 0.3333, 1.0, 0.2304], ["N", 0.1667, 0.1667, 0.2304], ["N", 0.3333, 0.5, 0.2304], ["N", 0.5, 0.8333, 0.2304], ["N", 0.5, 0.3333, 0.2304], ["N", 0.6667, 0.6667, 0.2304], ["N", 0.8333, 1.0, 0.2304], ["N", 0.6667, 0.1667, 0.2304], ["N", 0.8333, 0.5, 0.2304], ["N", 0.0, 0.8333, 0.2304], ["N", 1.0, 0.3333, 0.2304], ["H", 0.3333, 1.0, 0.2517], ["H", 0.1667, 0.1667, 0.2517], ["H", 0.3333, 0.5, 0.2517], ["H", 0.5, 0.8333, 0.2517], ["H", 0.6667, 0.6667, 0.2517], ["H", 0.6667, 0.1667, 0.2517], ["H", 0.8333, 0.5, 0.2517], ["H", 0.0, 0.8333, 0.2517], ["H", 1.0, 0.3333, 0.2517], ["O", 0.9957, 0.5137, 0.8214], ["Si", 0.2603, 0.1522, 0.7509], ["O", 0.4349, 0.1502, 0.8211], ["O", 0.3097, 0.8754, 0.916], ["Si", 0.9473, 0.0171, 0.9292], ["O", 0.8108, 0.6142, 0.9616], ["Si", 0.7098, 0.2439, 0.9436], ["O", 0.4434, 0.592, 0.674], ["O", 0.566, 0.6697, 0.8326], ["Zn", 0.8171, 0.8176, 0.6468], ["O", 0.7986, 0.1822, 0.9619], ["Zn", 0.8505, 0.2387, 0.7674], ["O", 0.8858, 0.2369, 0.7273], ["O", 0.2716, 0.7801, 0.7436], ["O", 0.9746, 0.1081, 0.686], ["O", 0.7168, 0.3469, 0.6241], ["Si", 0.9006, 0.7038, 0.7423], ["O", 0.8209, 0.0413, 0.7761], ["O", 0.7923, 0.9733, 0.9185], ["Zn", 0.4899, 0.6518, 0.6359], ["O", 0.1753, 0.2954, 0.8739], ["Si", 0.6612, 0.6259, 0.8135], ["Zn", 0.7989, 0.4216, 0.8147], ["O", 0.5737, 0.4047, 0.6575], ["O", 0.2372, 0.8509, 0.855], ["Si", 0.4018, 0.424, 0.7793], ["Si", 0.0065, 0.3405, 0.6338], ["Si", 0.5334, 0.7393, 0.6916], ["O", 0.3715, 0.1948, 0.624], ["Zn", 0.7146, 0.0527, 0.8921], ["O", 0.0094, 0.5419, 0.9614], ["O", 0.0268, 0.4879, 0.6214], ["Zn", 0.1569, 0.5106, 0.942], ["Zn", 0.1497, 0.1922, 0.8101], ["O", 0.9229, 0.7693, 0.867], ["Si", 0.342, 0.358, 0.95], ["O", 0.6038, 0.0199, 0.7488], ["Zn", 0.7007, 0.1605, 0.6465], ["O", 0.7702, 0.2288, 0.8324], ["O", 0.5808, 0.7871, 0.7719], ["O", 0.3518, 0.3726, 0.9165], ["Si", 0.2021, 0.8422, 0.7666], ["O", 0.2953, 0.1399, 0.8873], ["O", 0.7754, 0.1711, 0.6821], ["O", 0.5437, 0.0271, 0.6251], ["O", 0.0298, 0.7569, 0.764], ["Zn", 0.9197, 0.889, 0.8406], ["O", 0.7768, 0.6154, 0.6243], ["O", 0.8052, 0.7649, 0.8051], ["Zn", 0.1481, 0.9343, 0.6512], ["Zn", 0.3882, 0.8899, 0.8784], ["Si", 0.0559, 0.2876, 0.8953], ["O", 0.455, 0.831, 0.6849], ["Zn", 0.6754, 0.1422, 0.7173], ["Zn", 0.6556, 0.6623, 0.9436], ["O", 0.2347, 0.546, 0.8234], ["Zn", 0.6489, 0.6858, 0.7498], ["Zn", 0.402, 0.1478, 0.7007], ["Si", 0.8751, 0.1764, 0.8426], ["O", 0.6408, 0.1243, 0.92], ["Zn", 0.2821, 0.8165, 0.7031], ["O", 0.2386, 0.8272, 0.7982], ["Zn", 0.3927, 0.6967, 0.7539], ["O", 0.3315, 0.3608, 0.8096], ["O", 0.2119, 0.3808, 0.9616], ["O", 0.0471, 0.1768, 0.9187], ["O", 0.474, 0.957, 0.9626], ["Si", 0.6475, 0.9549, 0.7742], ["O", 0.8461, 0.5241, 0.6679], ["O", 0.9567, 0.6656, 0.7147], ["O", 0.4465, 0.4657, 0.6206], ["O", 0.0277, 0.2753, 0.8259], ["O", 0.1233, 0.3535, 0.71], ["O", 0.4093, 0.2969, 0.7623], ["Zn", 0.6395, 0.3572, 0.75], ["O", 0.8294, 0.0127, 0.8393], ["O", 0.8696, 0.8366, 0.739], ["O", 0.6995, 0.8152, 0.683], ["O", 0.5789, 0.2473, 0.7169], ["O", 0.6359, 0.8042, 0.9632], ["O", 0.8019, 0.3981, 0.9293], ["O", 0.1353, 0.1678, 0.7663], ["Si", 0.3137, 0.2924, 0.8865], ["O", 0.7345, 0.6885, 0.9086], ["Si", 0.8934, 0.5557, 0.9416], ["O", 0.3174, 0.2108, 0.9615], ["O", 0.6681, 0.805, 0.6242], ["Zn", 0.592, 0.1411, 0.809], ["O", 0.1234, 0.6847, 0.6769], ["O", 0.5645, 0.9249, 0.8697], ["O", 0.5111, 0.6864, 0.7234], ["O", 0.562, 0.5472, 0.7849], ["O", 0.0016, 0.9165, 0.9131], ["O", 0.1962, 0.8349, 0.6244], ["O", 0.2554, 0.1623, 0.7179], ["Si", 0.4218, 0.3374, 0.6417], ["Zn", 0.1673, 0.6946, 0.8313], ["Zn", 0.6159, 0.8713, 0.8359], ["O", 0.4887, 0.4926, 0.9619], ["O", 0.2989, 0.2927, 0.6647], ["Zn", 0.2055, 0.9752, 0.9089], ["O", 0.1956, 0.8624, 0.9627], ["O", 0.3255, 0.4897, 0.7612], ["O", 0.5824, 0.9659, 0.8042], ["O", 0.1319, 0.3138, 0.6231], ["Zn", 0.4926, 0.3239, 0.836], ["O", 0.0205, 0.9934, 0.6289], ["O", 0.0453, 0.3895, 0.779], ["Si", 0.8924, 0.7499, 0.8997], ["O", 0.9595, 0.6616, 0.9152], ["O", 0.6085, 0.2645, 0.9651], ["O", 0.9622, 0.8051, 0.6701], ["Zn", 0.2869, 0.4277, 0.6896], ["Zn", 0.1318, 0.3393, 0.7491], ["Zn", 0.1745, 0.6586, 0.6401], ["O", 0.7474, 0.5721, 0.7489], ["Zn", 0.9272, 0.9467, 0.7833], ["Si", 0.7297, 0.4749, 0.6434], ["Si", 0.9694, 0.6679, 0.6815], ["Zn", 0.2569, 0.9815, 0.8256], ["Zn", 0.8729, 0.9314, 0.7042], ["O", 0.3094, 0.9786, 0.6774], ["O", 0.0153, 0.3527, 0.6669], ["O", 0.6758, 0.494, 0.8256], ["Zn", 0.6582, 0.9736, 0.9465], ["O", 0.8639, 0.2045, 0.6223], ["O", 0.9078, 0.2136, 0.8765], ["O", 0.0777, 0.9989, 0.8148], ["O", 0.2581, 0.008, 0.7598], ["O", 0.343, 0.6843, 0.6234], ["Zn", 0.1041, 0.1599, 0.6538], ["O", 0.0924, 0.4356, 0.9069], ["O", 0.72, 0.302, 0.7806], ["O", 0.9671, 0.0045, 0.9617], ["Si", 0.0795, 0.4341, 0.8116], ["Zn", 0.4114, 0.9174, 0.6518], ["Si", 0.9511, 0.2442, 0.6955], ["O", 0.3047, 0.6917, 0.9582], ["Zn", 0.374, 0.5113, 0.8405], ["Si", 0.3209, 0.8462, 0.9492], ["O", 0.4299, 0.3994, 0.8641]]}, "structure_after_r2scan": {"lattice_angstrom": [[9.567, 5.524, 0.0], [-9.567, 5.524, 0.0], [0.0, 0.0, 47.871]], "sites_fractional": [["Ga", 0.0045, 0.4994, 0.583], ["Ga", 0.1715, 0.8341, 0.587], ["Ga", 0.0073, 0.0002, 0.5899], ["Ga", 0.1693, 0.3321, 0.585], ["Ga", 0.3358, 0.6696, 0.5855], ["Ga", 0.3422, 0.1684, 0.5864], ["Ga", 0.498, 0.4955, 0.5835], ["Ga", 0.6698, 0.8315, 0.5869], ["Ga", 0.5066, 0.0014, 0.5879], ["Ga", 0.6745, 0.3321, 0.586], ["Ga", 0.8275, 0.6586, 0.5867], ["Ga", 0.8378, 0.1668, 0.5843], ["N", 0.1695, 0.6687, 0.572], ["N", 0.3389, 0.0008, 0.5735], ["N", 0.1715, 0.1646, 0.5738], ["N", 0.3323, 0.5002, 0.5719], ["N", 0.5054, 0.8357, 0.573], ["N", 0.5083, 0.3334, 0.5723], ["N", 0.6658, 0.6633, 0.5722], ["N", 0.8401, 0.9989, 0.5743], ["N", 0.6707, 0.1661, 0.5725], ["N", 0.8374, 0.4999, 0.5722], ["N", 0.9987, 0.8295, 0.5751], ["N", 0.0036, 0.3322, 0.5708], ["Ga", 0.1676, 0.6677, 0.5316], ["Ga", 0.3346, 0.0002, 0.5325], ["Ga", 0.1668, 0.1657, 0.5325], ["Ga", 0.3326, 0.5003, 0.5314], ["Ga", 0.5012, 0.8343, 0.5323], ["Ga", 0.5012, 0.333, 0.5317], ["Ga", 0.6669, 0.6668, 0.5317], ["Ga", 0.8347, 0.9994, 0.5327], ["Ga", 0.6665, 0.1663, 0.5319], ["Ga", 0.8333, 0.5003, 0.5316], ["Ga", 0.9997, 0.8331, 0.5331], ["Ga", 0.0006, 0.3331, 0.5309], ["N", 0.0, 0.5, 0.5185], ["N", 0.1667, 0.8333, 0.5185], ["N", 0.0, 0.0, 0.5185], ["N", 0.1667, 0.3333, 0.5185], ["N", 0.3333, 0.6667, 0.5185], ["N", 0.3333, 0.1667, 0.5185], ["N", 0.5, 0.5, 0.5185], ["N", 0.6667, 0.8333, 0.5185], ["N", 0.5, 0.0, 0.5185], ["N", 0.6667, 0.3333, 0.5185], ["N", 0.8333, 0.6667, 0.5185], ["N", 0.8333, 0.1667, 0.5185], ["Ga", 0.0, 0.5, 0.4776], ["Ga", 0.1667, 0.8333, 0.4776], ["Ga", 0.0, 0.0, 0.4776], ["Ga", 0.1667, 0.3333, 0.4776], ["Ga", 0.3333, 0.6667, 0.4776], ["Ga", 0.3333, 0.1667, 0.4776], ["Ga", 0.5, 0.5, 0.4776], ["Ga", 0.6667, 0.8333, 0.4776], ["Ga", 0.5, 0.0, 0.4776], ["Ga", 0.6667, 0.3333, 0.4776], ["Ga", 0.8333, 0.6667, 0.4776], ["Ga", 0.8333, 0.1667, 0.4776], ["N", 0.1667, 0.6667, 0.4642], ["N", 0.3333, 1.0, 0.4642], ["N", 0.1667, 0.1667, 0.4642], ["N", 0.3333, 0.5, 0.4642], ["N", 0.5, 0.8333, 0.4642], ["N", 0.5, 0.3333, 0.4642], ["N", 0.6667, 0.6667, 0.4642], ["N", 0.8333, 1.0, 0.4642], ["N", 0.6667, 0.1667, 0.4642], ["N", 0.8333, 0.5, 0.4642], ["N", 0.0, 0.8333, 0.4642], ["N", 1.0, 0.3333, 0.4642], ["Ga", 0.1667, 0.6667, 0.4233], ["Ga", 0.3333, 1.0, 0.4233], ["Ga", 0.1667, 0.1667, 0.4233], ["Ga", 0.3333, 0.5, 0.4233], ["Ga", 0.5, 0.8333, 0.4233], ["Ga", 0.5, 0.3333, 0.4233], ["Ga", 0.6667, 0.6667, 0.4233], ["Ga", 0.8333, 1.0, 0.4233], ["Ga", 0.6667, 0.1667, 0.4233], ["Ga", 0.8333, 0.5, 0.4233], ["Ga", 0.0, 0.8333, 0.4233], ["Ga", 1.0, 0.3333, 0.4233], ["N", 0.0, 0.5, 0.41], ["N", 0.1667, 0.8333, 0.41], ["N", 0.0, 0.0, 0.41], ["N", 0.1667, 0.3333, 0.41], ["N", 0.3333, 0.6667, 0.41], ["N", 0.3333, 0.1667, 0.41], ["N", 0.5, 0.5, 0.41], ["N", 0.6667, 0.8333, 0.41], ["N", 0.5, 0.0, 0.41], ["N", 0.6667, 0.3333, 0.41], ["N", 0.8333, 0.6667, 0.41], ["N", 0.8333, 0.1667, 0.41], ["Ga", 0.0, 0.5, 0.3691], ["Ga", 0.1667, 0.8333, 0.3691], ["Ga", 0.0, 0.0, 0.3691], ["Ga", 0.1667, 0.3333, 0.3691], ["Ga", 0.3333, 0.6667, 0.3691], ["Ga", 0.3333, 0.1667, 0.3691], ["Ga", 0.5, 0.5, 0.3691], ["Ga", 0.6667, 0.8333, 0.3691], ["Ga", 0.5, 0.0, 0.3691], ["Ga", 0.6667, 0.3333, 0.3691], ["Ga", 0.8333, 0.6667, 0.3691], ["Ga", 0.8333, 0.1667, 0.3691], ["N", 0.1667, 0.6667, 0.3557], ["N", 0.3333, 1.0, 0.3557], ["N", 0.1667, 0.1667, 0.3557], ["N", 0.3333, 0.5, 0.3557], ["N", 0.5, 0.8333, 0.3557], ["N", 0.5, 0.3333, 0.3557], ["N", 0.6667, 0.6667, 0.3557], ["N", 0.8333, 1.0, 0.3557], ["N", 0.6667, 0.1667, 0.3557], ["N", 0.8333, 0.5, 0.3557], ["N", 0.0, 0.8333, 0.3557], ["N", 1.0, 0.3333, 0.3557], ["H", 0.3333, 1.0, 0.3344], ["H", 0.1667, 0.1667, 0.3344], ["H", 0.3333, 0.5, 0.3344], ["H", 0.5, 0.8333, 0.3344], ["H", 0.6667, 0.6667, 0.3344], ["H", 0.6667, 0.1667, 0.3344], ["H", 0.8333, 0.5, 0.3344], ["H", 0.0, 0.8333, 0.3344], ["H", 1.0, 0.3333, 0.3344], ["Ga", 0.9979, 0.5052, 0.0005], ["Ga", 0.1647, 0.8379, 0.0004], ["Ga", 0.9925, 0.0007, 0.9989], ["Ga", 0.1672, 0.3364, 0.0001], ["Ga", 0.3315, 0.6716, 0.9988], ["Ga", 0.3301, 0.1713, 0.9988], ["Ga", 0.4988, 0.5018, 0.0011], ["Ga", 0.6615, 0.83, 0.0007], ["Ga", 0.495, 0.9999, 0.001], ["Ga", 0.656, 0.3255, 0.0009], ["Ga", 0.8299, 0.6596, 0.9997], ["Ga", 0.8273, 0.1695, 1.0], ["N", 0.1652, 0.6699, 0.0136], ["N", 0.3312, 0.0065, 0.0134], ["N", 0.1602, 0.1663, 0.013], ["N", 0.3326, 0.5061, 0.0133], ["N", 0.4952, 0.8323, 0.014], ["N", 0.4954, 0.3347, 0.0141], ["N", 0.6674, 0.6653, 0.0135], ["N", 0.8275, 0.0018, 0.0131], ["N", 0.661, 0.1625, 0.0149], ["N", 0.8273, 0.4932, 0.0137], ["N", 0.9944, 0.8324, 0.0121], ["N", 0.9993, 0.3366, 0.0119], ["Ga", 0.1673, 0.6673, 0.0541], ["Ga", 0.3337, 0.0018, 0.054], ["Ga", 0.1661, 0.1665, 0.0537], ["Ga", 0.3335, 0.5016, 0.0541], ["Ga", 0.499, 0.8329, 0.0543], ["Ga", 0.4991, 0.333, 0.0543], ["Ga", 0.667, 0.6665, 0.0542], ["Ga", 0.8327, 0.0005, 0.0538], ["Ga", 0.6659, 0.1658, 0.0547], ["Ga", 0.8324, 0.4989, 0.0543], ["Ga", 0.9992, 0.8334, 0.0536], ["Ga", 0.0001, 0.3337, 0.0537], ["N", 0.0, 0.5, 0.0676], ["N", 0.1667, 0.8333, 0.0676], ["N", 0.0, 0.0, 0.0676], ["N", 0.1667, 0.3333, 0.0676], ["N", 0.3333, 0.6667, 0.0676], ["N", 0.3333, 0.1667, 0.0676], ["N", 0.5, 0.5, 0.0676], ["N", 0.6667, 0.8333, 0.0676], ["N", 0.5, 0.0, 0.0676], ["N", 0.6667, 0.3333, 0.0676], ["N", 0.8333, 0.6667, 0.0676], ["N", 0.8333, 0.1667, 0.0676], ["Ga", 0.0, 0.5, 0.1085], ["Ga", 0.1667, 0.8333, 0.1085], ["Ga", 0.0, 0.0, 0.1085], ["Ga", 0.1667, 0.3333, 0.1085], ["Ga", 0.3333, 0.6667, 0.1085], ["Ga", 0.3333, 0.1667, 0.1085], ["Ga", 0.5, 0.5, 0.1085], ["Ga", 0.6667, 0.8333, 0.1085], ["Ga", 0.5, 0.0, 0.1085], ["Ga", 0.6667, 0.3333, 0.1085], ["Ga", 0.8333, 0.6667, 0.1085], ["Ga", 0.8333, 0.1667, 0.1085], ["N", 0.1667, 0.6667, 0.1219], ["N", 0.3333, 1.0, 0.1219], ["N", 0.1667, 0.1667, 0.1219], ["N", 0.3333, 0.5, 0.1219], ["N", 0.5, 0.8333, 0.1219], ["N", 0.5, 0.3333, 0.1219], ["N", 0.6667, 0.6667, 0.1219], ["N", 0.8333, 1.0, 0.1219], ["N", 0.6667, 0.1667, 0.1219], ["N", 0.8333, 0.5, 0.1219], ["N", 0.0, 0.8333, 0.1219], ["N", 1.0, 0.3333, 0.1219], ["Ga", 0.1667, 0.6667, 0.1628], ["Ga", 0.3333, 1.0, 0.1628], ["Ga", 0.1667, 0.1667, 0.1628], ["Ga", 0.3333, 0.5, 0.1628], ["Ga", 0.5, 0.8333, 0.1628], ["Ga", 0.5, 0.3333, 0.1628], ["Ga", 0.6667, 0.6667, 0.1628], ["Ga", 0.8333, 1.0, 0.1628], ["Ga", 0.6667, 0.1667, 0.1628], ["Ga", 0.8333, 0.5, 0.1628], ["Ga", 0.0, 0.8333, 0.1628], ["Ga", 1.0, 0.3333, 0.1628], ["N", 0.0, 0.5, 0.1761], ["N", 0.1667, 0.8333, 0.1761], ["N", 0.0, 0.0, 0.1761], ["N", 0.1667, 0.3333, 0.1761], ["N", 0.3333, 0.6667, 0.1761], ["N", 0.3333, 0.1667, 0.1761], ["N", 0.5, 0.5, 0.1761], ["N", 0.6667, 0.8333, 0.1761], ["N", 0.5, 0.0, 0.1761], ["N", 0.6667, 0.3333, 0.1761], ["N", 0.8333, 0.6667, 0.1761], ["N", 0.8333, 0.1667, 0.1761], ["Ga", 0.0, 0.5, 0.217], ["Ga", 0.1667, 0.8333, 0.217], ["Ga", 0.0, 0.0, 0.217], ["Ga", 0.1667, 0.3333, 0.217], ["Ga", 0.3333, 0.6667, 0.217], ["Ga", 0.3333, 0.1667, 0.217], ["Ga", 0.5, 0.5, 0.217], ["Ga", 0.6667, 0.8333, 0.217], ["Ga", 0.5, 0.0, 0.217], ["Ga", 0.6667, 0.3333, 0.217], ["Ga", 0.8333, 0.6667, 0.217], ["Ga", 0.8333, 0.1667, 0.217], ["N", 0.1667, 0.6667, 0.2304], ["N", 0.3333, 1.0, 0.2304], ["N", 0.1667, 0.1667, 0.2304], ["N", 0.3333, 0.5, 0.2304], ["N", 0.5, 0.8333, 0.2304], ["N", 0.5, 0.3333, 0.2304], ["N", 0.6667, 0.6667, 0.2304], ["N", 0.8333, 1.0, 0.2304], ["N", 0.6667, 0.1667, 0.2304], ["N", 0.8333, 0.5, 0.2304], ["N", 0.0, 0.8333, 0.2304], ["N", 1.0, 0.3333, 0.2304], ["H", 0.3333, 1.0, 0.2517], ["H", 0.1667, 0.1667, 0.2517], ["H", 0.3333, 0.5, 0.2517], ["H", 0.5, 0.8333, 0.2517], ["H", 0.6667, 0.6667, 0.2517], ["H", 0.6667, 0.1667, 0.2517], ["H", 0.8333, 0.5, 0.2517], ["H", 0.0, 0.8333, 0.2517], ["H", 1.0, 0.3333, 0.2517], ["O", 0.9938, 0.5102, 0.8221], ["Si", 0.2575, 0.1483, 0.7512], ["O", 0.433, 0.1462, 0.8219], ["O", 0.3083, 0.8721, 0.9159], ["Si", 0.945, 0.013, 0.9292], ["O", 0.8088, 0.611, 0.9617], ["Si", 0.7082, 0.2414, 0.9435], ["O", 0.4421, 0.5906, 0.6745], ["O", 0.5652, 0.6658, 0.833], ["Zn", 0.8154, 0.816, 0.6476], ["O", 0.7966, 0.1799, 0.962], ["Zn", 0.8484, 0.2358, 0.7679], ["O", 0.8841, 0.2339, 0.7278], ["O", 0.2692, 0.7758, 0.7441], ["O", 0.973, 0.1053, 0.6866], ["O", 0.7148, 0.3445, 0.6245], ["Si", 0.8985, 0.7005, 0.7429], ["O", 0.818, 0.038, 0.7765], ["O", 0.7901, 0.9695, 0.9186], ["Zn", 0.489, 0.6507, 0.6365], ["O", 0.1738, 0.292, 0.8741], ["Si", 0.6598, 0.6216, 0.8138], ["Zn", 0.7974, 0.4182, 0.8152], ["O", 0.5724, 0.4031, 0.6579], ["O", 0.2341, 0.8474, 0.8555], ["Si", 0.3997, 0.4195, 0.7796], ["Si", 0.0043, 0.3384, 0.6342], ["Si", 0.5318, 0.7374, 0.6922], ["O", 0.3703, 0.1934, 0.6243], ["Zn", 0.7132, 0.0494, 0.892], ["O", 0.0071, 0.539, 0.9616], ["O", 0.0244, 0.4855, 0.6218], ["Zn", 0.1551, 0.5081, 0.9421], ["Zn", 0.1473, 0.1893, 0.8103], ["O", 0.922, 0.7658, 0.867], ["Si", 0.3404, 0.356, 0.95], ["O", 0.6003, 0.0152, 0.7491], ["Zn", 0.6993, 0.1579, 0.647], ["O", 0.7682, 0.2249, 0.8329], ["O", 0.5784, 0.7833, 0.7724], ["O", 0.3497, 0.3695, 0.9167], ["Si", 0.1999, 0.8387, 0.767], ["O", 0.294, 0.1365, 0.8875], ["O", 0.7736, 0.168, 0.6826], ["O", 0.5415, 0.0246, 0.6257], ["O", 0.0277, 0.7536, 0.7645], ["Zn", 0.9181, 0.885, 0.8406], ["O", 0.7762, 0.6135, 0.6247], ["O", 0.8037, 0.7607, 0.8053], ["Zn", 0.1456, 0.9303, 0.652], ["Zn", 0.3873, 0.8874, 0.8783], ["Si", 0.0541, 0.2837, 0.8954], ["O", 0.4528, 0.8287, 0.6855], ["Zn", 0.6733, 0.1384, 0.7179], ["Zn", 0.6538, 0.6597, 0.9435], ["O", 0.2328, 0.5429, 0.8241], ["Zn", 0.646, 0.6815, 0.7503], ["Zn", 0.4005, 0.1449, 0.7013], ["Si", 0.8737, 0.173, 0.8427], ["O", 0.6391, 0.1213, 0.92], ["Zn", 0.2796, 0.8126, 0.7039], ["O", 0.2367, 0.8239, 0.7985], ["Zn", 0.3905, 0.6928, 0.7546], ["O", 0.3298, 0.3564, 0.81], ["O", 0.2106, 0.3791, 0.9618], ["O", 0.0449, 0.1727, 0.9188], ["O", 0.4719, 0.9541, 0.9628], ["Si", 0.6447, 0.951, 0.7746], ["O", 0.8438, 0.521, 0.6683], ["O", 0.9546, 0.6622, 0.7152], ["O", 0.4458, 0.4643, 0.6211], ["O", 0.0262, 0.2725, 0.8262], ["O", 0.1218, 0.3519, 0.7104], ["O", 0.4067, 0.2921, 0.7626], ["Zn", 0.6369, 0.3537, 0.7507], ["O", 0.8283, 0.0092, 0.8397], ["O", 0.8676, 0.8334, 0.7395], ["O", 0.6981, 0.813, 0.6837], ["O", 0.5766, 0.2434, 0.7176], ["O", 0.6356, 0.8021, 0.9633], ["O", 0.8004, 0.3957, 0.9293], ["O", 0.1327, 0.1641, 0.7665], ["Si", 0.3122, 0.2891, 0.8866], ["O", 0.7326, 0.6848, 0.9086], ["Si", 0.8915, 0.553, 0.9417], ["O", 0.3163, 0.2095, 0.9619], ["O", 0.6675, 0.8039, 0.6246], ["Zn", 0.5899, 0.1376, 0.8093], ["O", 0.1212, 0.6812, 0.6774], ["O", 0.563, 0.9196, 0.8699], ["O", 0.5085, 0.6831, 0.7239], ["O", 0.5599, 0.5425, 0.7853], ["O", 0.9993, 0.9124, 0.9132], ["O", 0.1938, 0.8315, 0.625], ["O", 0.2531, 0.1582, 0.7182], ["Si", 0.4204, 0.3357, 0.6421], ["Zn", 0.1652, 0.6918, 0.8316], ["Zn", 0.6149, 0.8673, 0.8359], ["O", 0.487, 0.4909, 0.9619], ["O", 0.2976, 0.2916, 0.6651], ["Zn", 0.2025, 0.9696, 0.9082], ["O", 0.1938, 0.8595, 0.9627], ["O", 0.3236, 0.4859, 0.7616], ["O", 0.58, 0.9624, 0.8045], ["O", 0.1302, 0.3124, 0.6235], ["Zn", 0.4911, 0.3207, 0.8364], ["O", 0.0201, 0.9923, 0.6294], ["O", 0.0432, 0.3871, 0.7794], ["Si", 0.8907, 0.7464, 0.8996], ["O", 0.9582, 0.6594, 0.9155], ["O", 0.6081, 0.2625, 0.9651], ["O", 0.9596, 0.8015, 0.6708], ["Zn", 0.2858, 0.4263, 0.6902], ["Zn", 0.1295, 0.3364, 0.7495], ["Zn", 0.1722, 0.655, 0.6406], ["O", 0.7456, 0.5688, 0.7495], ["Zn", 0.9247, 0.9438, 0.7838], ["Si", 0.7281, 0.4726, 0.6438], ["Si", 0.9672, 0.6644, 0.6821], ["Zn", 0.2546, 0.9781, 0.8259], ["Zn", 0.871, 0.9291, 0.705], ["O", 0.3068, 0.9747, 0.6781], ["O", 0.0125, 0.3498, 0.6673], ["O", 0.6746, 0.4903, 0.8261], ["Zn", 0.6561, 0.9703, 0.9463], ["O", 0.8622, 0.2023, 0.6227], ["O", 0.9063, 0.2098, 0.8766], ["O", 0.0762, 0.9965, 0.8151], ["O", 0.2555, 0.0042, 0.7601], ["O", 0.3412, 0.682, 0.6239], ["Zn", 0.1023, 0.1586, 0.6544], ["O", 0.0899, 0.4314, 0.9071], ["O", 0.7181, 0.299, 0.7811], ["O", 0.965, 0.0011, 0.9618], ["Si", 0.0779, 0.4314, 0.8121], ["Zn", 0.4093, 0.9145, 0.6525], ["Si", 0.9495, 0.2416, 0.696], ["O", 0.3025, 0.6892, 0.9585], ["Zn", 0.373, 0.5078, 0.8407], ["Si", 0.319, 0.8435, 0.9491], ["O", 0.429, 0.3966, 0.8645]]}, "definitions": "The barrier for holes is the channel's valence edge less the insulator's, and that for electrons is the insulator's conduction edge less the channel's. By our own rule, the glass's valence edge passes over one filled level for every 20 anions, which in oxides usually puts it 0.2 to 0.7 eV under the highest, and with nitrogen can put it further. Its conduction edge passes over up to as many empty levels that are spread over fewer than ten atoms.", "run_times": ["r²SCAN and HSE06 on the channel's crystal (4 atoms): 11 s on 16 vCPUs (Intel Xeon).", "melt, quench and vibrations of the glass with PET-MAD, 6 runs (127 atoms): 2,845 to 3,026 s each on 4 vCPUs (AMD EPYC).", "r²SCAN relaxation of the glass in the DFT code, 6 runs (127 atoms): 466 to 552 s each on 16 vCPUs (AMD EPYC, Intel Xeon).", "levels of the glass in the DFT code, once with HSE06 and twice with dielectric-dependent PBE0, 6 runs (127 atoms): 373 to 699 s each on 16 vCPUs (AMD EPYC).", "melt and quench of the insulator on the channel with PET-MAD, 10 runs (309 atoms): 1,038 to 3,419 s each on 16 vCPUs (AMD EPYC, Intel Xeon).", "r²SCAN relaxation of the stack in the DFT code, 10 runs (399 atoms): 291 to 876 s each on 16 vCPUs (AMD EPYC, Intel Xeon)."]}